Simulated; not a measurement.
{"formula": "C17H13BrN4O2S", "space_group": "P-1", "property": "band gap", "method": {"name": "HSE06, without phonons or spin–orbit coupling, but for the values that name the coupling", "program": "dft", "known_error": ""}, "notes": ["Coordinates of k are in the reciprocal axes of the conventional cell."], "values": {"band_gap_eV": 3.46, "gap_type": "direct", "valence_top_at": "zone-boundary point k = (0, 0, 0.5)", "conduction_bottom_at": "zone-boundary point k = (0, 0, 0.5)", "least_direct_gap_eV": 3.46, "band_gap_with_spin_orbit_eV": 3.46}, "structure": {"cell": {"a": 3.855, "b": 13.593, "c": 16.243, "alpha": 113.94, "beta": 93.94, "gamma": 93.99}, "sites": [["C", "2i", 0.0088, 0.0156, 0.3078], ["C", "2i", 0.0745, 0.802, 0.5919], ["C", "2i", 0.0854, 0.1814, 0.4805], ["C", "2i", 0.1141, 0.8859, 0.6787], ["C", "2i", 0.1713, 0, 0.38], ["C", "2i", 0.188, 0.3058, 0.0587], ["C", "2i", 0.203, 0.6954, 0.5707], ["C", "2i", 0.2103, 0.0834, 0.4664], ["C", "2i", 0.2402, 0.3356, 0.9878], ["C", "2i", 0.2703, 0.2046, 0.0499], ["C", "2i", 0.3663, 0.5233, 0.6914], ["C", "2i", 0.3744, 0.2662, 0.9097], ["C", "2i", 0.4052, 0.1337, 0.9735], ["C", "2i", 0.4198, 0.5637, 0.6191], ["C", "2i", 0.4294, 0.2957, 0.8346], ["C", "2i", 0.4584, 0.165, 0.9038], ["C", "2i", 0.4739, 0.3696, 0.7255], ["H", "2i", 0.0269, 0.0505, 0.759], ["H", "2i", 0.0805, 0.3593, 0.1185], ["H", "2i", 0.1067, 0.2456, 0.5479], ["H", "2i", 0.1728, 0.4144, 0.9939], ["H", "2i", 0.2546, 0.877, 0.7351], ["H", "2i", 0.2515, 0.7127, 0.7041], ["H", "2i", 0.2626, 0.9223, 0.368], ["H", "2i", 0.2875, 0.5035, 0.5549], ["H", "2i", 0.3341, 0.0725, 0.5235], ["H", "2i", 0.3016, 0.4323, 0.3899], ["H", "2i", 0.4072, 0.6119, 0.3886], ["H", "2i", 0.4328, 0.8885, 0.1559], ["H", "2i", 0.4695, 0.0552, 0.9678], ["O", "2i", 0.2296, 0.5725, 0.7601], ["O", "2i", 0.2287, 0.6313, 0.4914], ["N", "2i", 0.2866, 0.6662, 0.6391], ["N", "2i", 0.4175, 0.7267, 0.3011], ["N", "2i", 0.4431, 0.7679, 0.2386], ["N", "2i", 0.4852, 0.4248, 0.6715], ["S", "2i", 0.3282, 0.4177, 0.8318], ["Br", "2i", 0.1867, 0.1594, 0.1441]], "relaxed_in": "r²SCAN+rVV10", "starting_structure": "a measured one from the Crystallography Open Database"}, "ground_state": {"method": "r²SCAN+rVV10", "program": "dft", "energy_above_hull_meV_per_atom": 257, "band_gap_eV": 2.78, "magnetic_order": "none"}, "notes_on_the_results": {"notes": ["The valence bands are as high at Γ, to within 0.01 eV.", "Spin–orbit coupling doesn't change the gap in r²SCAN on this structure, and so is taken not to change HSE06's.", "The remaining notes are on the crystal's structure and ground state.", "Its volume ends 5% smaller than in the measured structure from which it began. The calculation leaves out thermal and zero-point expansion."]}, "run_times": {"this_property": ["HSE06 single point with band energies (76 atoms, 12 k-points, bands at 4 k-points): 83 s on 32 vCPUs (Intel Xeon).", "r²SCAN single point, 2 runs (76 atoms): 28 s (20 k-points) and 60 s (60 k-points) on 16 vCPUs (Intel Xeon).", "r²SCAN single point with band energies, 2 runs (76 atoms, 20 k-points): 28 s (bands at 14 k-points) and 71 s (bands at 73 k-points) on 16 vCPUs (Intel Xeon).", "r²SCAN+SOC single point with band energies (76 atoms, 20 k-points, with a search for the band edges over many further k-points): 93 s on 16 vCPUs (Intel Xeon).", "Together these used 2.0 vCPU-hours.", "Of these, the runs added for a study of the band edges with spin–orbit coupling (methods run: r²SCAN, r²SCAN+SOC) used 75 vCPU-minutes.", "A calculation may also rest on runs that weren't added for it."]}}